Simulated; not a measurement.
{"formula": "K2Pd(CO3)2", "space_group": "C2/m", "property": "electric field gradients and quadrupole couplings", "method": {"name": "r²SCAN", "program": "dft", "known_error": "In our tests on 74 crystals, 83 quadrupole couplings of various elements lay typically 10% from the measured ones, and within 25% four times in five, though small ones can be far off."}, "notes": ["The gradients are for atoms at rest. Vzz is the tensor's principal value of largest size. A coupling is the size of eQVzz/h, for the isotope's tabulated quadrupole moment Q (Stone, IAEA, INDC(NDS)-0833, 2021). A site's number counts its element's sites in the structure's order.", "The remaining notes are on the crystal's structure and ground state.", "In our tests on compounds of Rh, Ir, Pd, Pt or Au with oxygen or a halogen, the gap in r²SCAN was typically 30 to 50% narrower than HSE06's, which may itself be too wide."], "caution": "Some of these results are doubtful; see the notes after them.", "values": {"sites": {"K": {"Vzz_1e21_V_per_m2": 1.04, "asymmetry": 0.28, "Vzz_axis": "at 86° to its shortest bond (to O)", "isotope": "39K", "quadrupole_coupling_size_MHz": 1.52, "highest_NQR_line_MHz": 0.77}, "Pd": {"Vzz_1e21_V_per_m2": null}, "C": {"Vzz_1e21_V_per_m2": 2.95, "asymmetry": 0.42}, "O1": {"Vzz_1e21_V_per_m2": -13.3, "asymmetry": 0.58, "isotope": "17O", "quadrupole_coupling_size_MHz": 8.23, "highest_NQR_line_MHz": 2.33}, "O2": {"Vzz_1e21_V_per_m2": -13.4, "asymmetry": 0.94, "isotope": "17O", "quadrupole_coupling_size_MHz": 8.27, "highest_NQR_line_MHz": 2.21}}}, "structure": {"cell": {"a": 11.275, "b": 5.004, "c": 6.123, "beta": 115.99}, "sites": [["K", "4i", 0.1937, 0, 0.7035], ["Pd", "2a", 0, 0, 0], ["C", "4i", 0.5014, 0, 0.7694], ["O", "4i", 0.3782, 0, 0.173], ["O", "8j", 0.0685, 0.28, 0.2661]], "relaxed_in": "r²SCAN", "starting_structure": "a calculated one from the Alexandria database"}, "ground_state": {"method": "r²SCAN", "program": "dft", "energy_above_hull_meV_per_atom": 3, "magnetic_order": "none"}, "notes_on_the_results": {"notes": ["In 10²¹ V/m², Vzz comes out as −19.5 (asymmetry 0.02) at Pd. That isn't given as a value, since it's what is left of large parts that cancel, on which our codes have disagreed.", "Where the asymmetry is near 1, Vzz's sign and axis say little."]}, "run_times": {"this_property": ["r²SCAN single point with electric field gradients (11 atoms, 256 k-points): 6 s on 4 vCPUs (AMD EPYC)."]}}